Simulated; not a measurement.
{"formula": "Sc2SnTe4", "space_group": "C2/m", "property": "refractive index and optical absorption", "method": {"name": "r²SCAN+rVV10 by independent particles, moved to HSE06's gap, without excitons, local fields, phonons or spin–orbit coupling", "program": "dft", "known_error": "In our tests on 54 crystals with direct gaps over 1.2 eV, it missed the refractive index measured below the gap by 3% on average, while Abbe numbers were about a quarter too high, and absorption near the edge was often only half the measured."}, "notes": ["If p, d or f levels of Te form a band edge, spin–orbit coupling mixes them, which can brighten a weak or forbidden transition, though not one that parity forbids, and can shrink the spread between polarisations.", "Coordinates of k are in the reciprocal axes of the conventional cell."], "caution": "Some of these results are doubtful; see the notes after them.", "values": {"refractive_index_at_long_wavelengths": 3.56, "electronic_permittivity": 12.7, "refractive_index_at_589_nm": 4.64, "refractive_index_at_589_nm_by_polarisation": {"at 14° from c": 4.2, "at 11° from a": 4.55, "along b": 5.13}, "birefringence_at_long_wavelengths": 0.201, "birefringence_at_589_nm": 0.927, "abbe_number": null, "onset_of_direct_absorption_at_1_per_μm_eV": 1.06, "onset_above_band_gap_eV": 0.7, "onset_of_direct_absorption_at_10_per_μm_eV": 1.86, "direct_absorption_at_589_nm_per_μm": 27, "efficiency_of_an_ideal_solar_cell_0.5_μm_thick_by_direct_absorption_percent": 5.0}, "structure": {"cell": {"a": 16.125, "b": 4.199, "c": 7.226, "beta": 114.55}, "sites": [["Sc", "4i", 0.259, 0, 0.278], ["Sn", "2a", 0, 0, 0], ["Te", "4i", 0.129, 0, 0.4681], ["Te", "4i", 0.3565, 0, 0.0145]], "relaxed_in": "r²SCAN+rVV10", "starting_structure": "a calculated one from the Alexandria database"}, "ground_state": {"method": "r²SCAN+rVV10", "program": "dft", "energy_above_hull_meV_per_atom": 44, "magnetic_order": "none"}, "notes_on_the_results": {"notes": ["Every transition is moved up by 0.37 eV, which makes the least direct gap 0.99 eV, as in HSE06. The band gap in HSE06 is 0.36 eV, and without phonons nothing is absorbed between the two.", "The transition across r²SCAN+rVV10's least direct gap, at a point near k = (0.91, 0, −0.27), is weak: its Kane energy 2|p|²/m is 0.36 eV, as a mean over polarisations. The first transition at that point whose mean Kane energy is 1 eV or more lies 0.82 eV higher.", "Some polarisation reaches 1 per μm at 1.00 eV, and at 1.39 eV all of them do, a spread of 0.39 eV. The first polarisation lies at 49° from a and the last at 17° from a, 66° apart.", "Up to 8 eV, the mean ε₂, smoothed, has peaks of 17 at 2.5 eV and 14 at 4.3 eV.", "Light of 589 nm lies above the direct gap, so the index there is the real part of a complex one, which we haven't tested and which can change fast with the wavelength. The mean index doesn't rise from 656 nm to 486, where it is 4.66 and 3.99, so it has no Abbe number.", "Sunlight (AM1.5G) offers 67.4 mA/cm² above the band gap of 0.36 eV, of which a film 500 nm thick on a mirror, with no reflection at its front, absorbs 45.6 by direct transitions. With only the radiative loss of a perfect absorber with that gap, a film's efficiency would be 5.0%. With so indirect a gap a real film also absorbs with a phonon's help, as silicon does, and could be far more efficient.", "Spin–orbit coupling, which is left out, narrows the least direct gap by 0.08 eV, and may move the onsets by as much.", "The onsets share the error of HSE06's gap. In our tests on 27 semiconductors to which it gave under 1 eV, HSE06 missed the measured gap by 0.2 eV on average.", "The remaining notes are on the crystal's structure and ground state.", "In r²SCAN+rVV10, a gap as narrow as this crystal's is often half the real one, or less."]}, "run_times": {"this_property": ["HSE06 single point with band energies, 3 runs (7 atoms, 80 k-points): from 16 s (bands at 3 k-points) to 43 s (bands at 10 k-points) on 16 vCPUs, summing to 89 s.", "r²SCAN+rVV10 single point with independent-particle optics, 2 runs (7 atoms, 288 k-points): 1.9 min (1 k-point for the optics, 22 empty bands) and 9.8 min (50 empty bands) on 4 vCPUs (AMD EPYC).", "Together these used 70 vCPU-minutes."]}}